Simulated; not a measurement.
{"formula": "Sr2Rh4InGe3", "space_group": "P-4m2", "property": "electric field gradients and quadrupole couplings", "method": {"name": "r²SCAN", "program": "dft", "known_error": "In our tests on 74 crystals, 83 quadrupole couplings of various elements lay typically 10% from the measured ones, and within 25% four times in five, though small ones can be far off."}, "notes": ["The gradients are for atoms at rest. Vzz is the tensor's principal value of largest size. A coupling is the size of eQVzz/h, for the isotope's tabulated quadrupole moment Q (Stone, IAEA, INDC(NDS)-0833, 2021). A site's number counts its element's sites in the structure's order.", "Spin–orbit coupling is left out, which can move the gradients at and beside In. In our tests it moved some heavy elements' by next to nothing, and Bi's in Bi₂Se₃ by over half."], "caution": "Some of these results are doubtful; see the notes after them.", "values": {"sites": {"Sr": {"Vzz_1e21_V_per_m2": 2.24, "asymmetry": 0.09, "isotope": "87Sr", "quadrupole_coupling_size_MHz": 16.5, "highest_NQR_line_MHz": 2.75}, "Rh1": {"Vzz_1e21_V_per_m2": 2.24, "asymmetry": 0.0}, "Rh2": {"Vzz_1e21_V_per_m2": 2.75, "asymmetry": 0.0}, "Rh3": {"Vzz_1e21_V_per_m2": -3.93, "asymmetry": 0.8}, "In": {"Vzz_1e21_V_per_m2": -4.29, "asymmetry": 0.0, "Vzz_axis": "along c", "isotope": "115In", "quadrupole_coupling_size_MHz": 80.1, "highest_NQR_line_MHz": 13.4}, "Ge1": {"Vzz_1e21_V_per_m2": -6.04, "asymmetry": 0.0, "isotope": "73Ge", "quadrupole_coupling_size_MHz": 28.6, "highest_NQR_line_MHz": 4.77}, "Ge2": {"Vzz_1e21_V_per_m2": -5.68, "asymmetry": 0.07, "isotope": "73Ge", "quadrupole_coupling_size_MHz": 26.9, "highest_NQR_line_MHz": 4.49}}}, "structure": {"cell": {"a": 4.311, "c": 10.455}, "sites": [["Sr", "2g", 0, 0.5, 0.2439], ["Rh", "1a", 0, 0, 0], ["Rh", "1b", 0.5, 0.5, 0], ["Rh", "2g", 0, 0.5, 0.6425], ["In", "1c", 0.5, 0.5, 0.5], ["Ge", "1d", 0, 0, 0.5], ["Ge", "2g", 0, 0.5, 0.8807]], "relaxed_in": "r²SCAN", "starting_structure": "a calculated one from the Alexandria database"}, "ground_state": {"method": "r²SCAN", "program": "dft", "energy_above_hull_meV_per_atom": 69, "magnetic_order": "none"}, "notes_on_the_results": {"notes": ["By Löwdin's projections, In's p orbital along the axis of Vzz holds 0.72 electrons, and the two across it 0.62 each on average. These counts move charge from anions to cations, so they compare only between sites with like neighbours, and to about 0.03 electron. In our tests an imbalance of under 0.2 electron followed the gradient poorly.", "At Sr, Rh1, Rh2, Rh3, Ge1 and Ge2, a coarser mesh of k-points may change the gradient by up to a quarter, or by 0.04 × 10²¹ V/m² where it is small."]}, "run_times": {"this_property": ["r²SCAN single point with electric field gradients (10 atoms, 2,000 k-points): 26 s on 16 vCPUs (AMD EPYC).", "r²SCAN single point with electric field gradients (10 atoms, 968 k-points): 51 s on 4 vCPUs (AMD EPYC).", "r²SCAN single point (10 atoms, 432 k-points): 38 s on 4 vCPUs (AMD EPYC).", "Together these used 13 vCPU-minutes."]}}